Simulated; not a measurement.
{"formula": "Er2S3", "space_group": "P2_1/m", "property": "the band gap in LAK, TASK, mTASK or HLE17, semilocal stand-ins for a hybrid", "method": {"name": "a meta-GGA made for gaps, starting from the crystal as relaxed in r²SCAN", "program": "VASP 6.6.1", "settings": {"functional": "mTASK"}, "run_in": "mTASK", "in_general": "Each meta-GGA is self-consistent on the ground state's structure and magnetic order, without spin–orbit coupling. Against measured gaps, our mean signed errors for s–p semiconductors and for insulators over 4.5 eV were: TASK +0.1 and −0.5 eV, mTASK +0.4 and +0.5, LAK −0.2 and −2.4, HLE17 −0.3 and −1.7, and r²SCAN −0.6 and −2.5. All were low for oxides with empty d shells, and TASK averaged −0.7 in oxides and fluorides. VASP gives the levels, and our own scripts find the band edges. Any check in GPAW calls Libxc through a wrapper of our own for LAK and HLE17, and makes some of its PAW files afresh.", "caveats": ["Our PAW files hold the 4f electrons of Er in the core, as those of a trivalent ion, so its 4f moments and levels are left out unless a method treats that shell by name."]}, "structure": {"cell": {"a": 10.077, "b": 3.975, "c": 17.489, "beta": 98.64}, "sites": [["Er", "2e", 0.0131, 0.25, 0.1006], ["Er", "2e", 0.3112, 0.25, 0.4797], ["Er", "2e", 0.3124, 0.25, 0.7793], ["Er", "2e", 0.3758, 0.25, 0.0701], ["Er", "2e", 0.6699, 0.25, 0.7183], ["Er", "2e", 0.9515, 0.25, 0.3852], ["S", "2e", 0.1328, 0.25, 0.969], ["S", "2e", 0.1815, 0.25, 0.3187], ["S", "2e", 0.2309, 0.25, 0.6273], ["S", "2e", 0.4477, 0.25, 0.9247], ["S", "2e", 0.4928, 0.25, 0.2322], ["S", "2e", 0.5485, 0.25, 0.5759], ["S", "2e", 0.7898, 0.25, 0.8681], ["S", "2e", 0.8624, 0.25, 0.2174], ["S", "2e", 0.8844, 0.25, 0.5323]], "relaxed_in": "r²SCAN", "starting_structure": "a measured one from the Crystallography Open Database"}, "values": {"band_gap_in_mTASK_in_eV": 2.81, "excess_of_the_least_direct_gap_over_the_band_gap_in_mTASK_in_eV": 0}, "notes_on_the_results": {"notes": ["Band gap in mTASK, by VASP, on the structure that r²SCAN gave: 2.81 eV, direct, at Γ.", "Band gap in r²SCAN itself, by our DFT code in the ground state: 1.81 eV, direct, at Γ."]}, "run_times": {"this_calculation": ["VASP, mTASK ground state and band-edge search (30 atoms, 16 k-points): 29 min on 16 vCPUs (AMD EPYC)."]}}